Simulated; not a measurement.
{"formula": "Ca2WO5", "space_group": "Pnma", "property": "spin–orbit splittings at the band edges", "method": {"name": "r²SCAN with spin–orbit coupling", "program": "dft", "known_error": "In our tests on 11 semiconductors with no atom heavier than tellurium, r²SCAN's split-off energies were typically 5% under the measured ones (in Carrier and Wei, arXiv:cond-mat/0403409), while its gaps are usually too narrow, and its spin splittings have had only one test against measurement (Sakano et al., arXiv:1205.3005)."}, "notes": ["The bands, and so the gap, were made self-consistent with spin–orbit coupling, with no atom moved.", "The crystal has an inversion, which with time reversal keeps every level twofold, so no band's spins are split.", "Coordinates of k are in the reciprocal axes of the conventional cell.", "The remaining notes are on the crystal's structure and ground state.", "In a wide-gap oxide of Ti, V, Nb, Ta, Mo or W, the gap in r²SCAN is typically 0 to 15% below the measured edge of absorption, by our tests."], "caution": "The crystal's structure or ground state is in some doubt; see the notes after the results.", "values": {"r²SCAN_gap_without_the_coupling_eV": 3.15, "r²SCAN_gap_with_the_coupling_eV": 3.11, "valence_top_at": "zone-boundary point k = (0.5, 0, 0.5)", "conduction_bottom_at": "Γ", "valence_spin_splitting_meV": 0, "valence_spin_splitting_coefficient_α_eV_Å": 0, "conduction_spin_splitting_meV": 0, "conduction_spin_splitting_coefficient_α_eV_Å": 0}, "structure": {"cell": {"a": 7.153, "b": 5.38, "c": 10.521}, "sites": [["Ca", "4c", 0.001, 0.25, 0.2317], ["Ca", "4c", 0.1579, 0.25, 0.5799], ["W", "4c", 0.1886, 0.25, 0.9384], ["O", "4a", 0, 0, 0], ["O", "4c", 0.062, 0.25, 0.7858], ["O", "4c", 0.2712, 0.25, 0.1181], ["O", "8d", 0.1469, 0.4996, 0.3985]], "relaxed_in": "r²SCAN", "starting_structure": "a calculated one from the Alexandria database"}, "ground_state": {"method": "r²SCAN", "program": "dft", "energy_above_hull_meV_per_atom": 68, "magnetic_order": "none"}, "notes_on_the_results": {"notes": ["Without the coupling, neither edge is a threefold level that lies clear of the other bands, so no split-off energy is given.", "The remaining notes are on the crystal's structure and ground state.", "Another structure of this formula, one from the Materials Project in space group P2_1/c, lies 27 meV per atom below the crystal."]}, "run_times": {"this_property": ["r²SCAN+SOC single point with band energies (32 atoms, 36 k-points, with a search for the band edges over many further k-points): 32 s on 16 vCPUs (AMD EPYC)."]}}